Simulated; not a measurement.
{"formula": "CsBa2Ta3O10", "space_group": "P4/mmm", "property": "refractive index and optical absorption", "method": {"name": "r²SCAN by independent particles, moved to HSE06's gap, without excitons, local fields, phonons or spin–orbit coupling", "program": "dft", "known_error": "In our tests on 54 crystals with direct gaps over 1.2 eV, it missed the refractive index measured below the gap by 3% on average, while Abbe numbers were about a quarter too high, and absorption near the edge was often only half the measured."}, "notes": ["The onsets share the error of HSE06's gap. In our tests on 25 oxides of early transition metals to which it gave 2 to 4 eV, HSE06 missed the measured gap, mostly an edge of absorption, by 0.4 eV on average, and was usually too wide.", "The remaining notes are on the crystal's structure and ground state.", "The gap in r²SCAN is typically 20 to 30% too narrow, by our tests."], "caution": "Some of these results are doubtful; see the notes after them.", "structure": {"cell": {"a": 3.963, "c": 15.901}, "sites": [["Cs", "1a", 0, 0, 0], ["Ba", "2g", 0, 0, 0.3566], ["Ta", "1d", 0.5, 0.5, 0.5], ["Ta", "2h", 0.5, 0.5, 0.2109], ["O", "2e", 0, 0.5, 0.5], ["O", "2h", 0.5, 0.5, 0.1001], ["O", "2h", 0.5, 0.5, 0.376], ["O", "4i", 0, 0.5, 0.2357]], "relaxed_in": "r²SCAN", "starting_structure": "a calculated one, made by putting other elements into a structure from the Materials Project or the Crystallography Open Database and relaxing it with the learned potential PET-OMat"}, "values": {"refractive_index_at_long_wavelengths": 1.99, "electronic_permittivity": 3.97, "refractive_index_at_589_nm": 2.03, "refractive_index_at_589_nm_by_polarisation": {"across c": 2.02, "along c": 2.06}, "birefringence_at_long_wavelengths": 0.044, "birefringence_at_589_nm": 0.041, "abbe_number": 34, "onset_of_direct_absorption_at_1_per_μm_eV": 4.57, "onset_above_band_gap_eV": 1.16, "onset_of_direct_absorption_at_10_per_μm_eV": 5.08, "direct_absorption_at_589_nm_per_μm": 0, "efficiency_of_an_ideal_solar_cell_0.5_μm_thick_by_direct_absorption_percent": 0.0}, "ground_state": {"method": "r²SCAN", "program": "dft", "energy_above_hull_meV_per_atom": 0, "magnetic_order": "none"}, "notes_on_the_results": {"notes": ["Every transition is moved up by 0.94 eV, which makes the least direct gap 3.81 eV, as in HSE06. The band gap in HSE06 is 3.41 eV, and without phonons nothing is absorbed between the two.", "The transition across r²SCAN's least direct gap, at Γ, is forbidden or nearly so: its Kane energy 2|p|²/m is under 0.01 eV. The first transition at that point whose mean Kane energy is 1 eV or more lies 0.72 eV higher.", "Direct absorption that is under 1 per μm, but can still matter in a thick piece, begins at the least direct gap of 3.81 eV.", "Some polarisation reaches 1 per μm at 4.54 eV, and at 5.48 eV all of them do, a spread of 0.94 eV. By axis, it is first reached at 4.54 eV across c and 5.48 eV along c.", "Up to 11 eV, the mean ε₂, smoothed by 0.1 eV, has peaks of 5.7 at 7.3 eV and 5.0 at 9.9 eV.", "Spin–orbit coupling, which is left out, narrows the least direct gap by 0.09 eV, and may move the onsets by as much."]}, "run_times": {"this_property": ["HSE06 single point with band energies (16 atoms, 36 k-points, bands at 4 k-points): 11 s on 16 vCPUs (AMD EPYC).", "r²SCAN single point with independent-particle optics (16 atoms, 64 k-points, 16-point k-mesh for the optics, 141 bands, k·p interpolation between the k-points): 84 s on 4 vCPUs (AMD EPYC).", "r²SCAN single point with independent-particle optics (16 atoms, 64 k-points, 1 k-point for the optics, 52 empty bands): 17 s on 4 vCPUs (AMD EPYC).", "Together these used 9.7 vCPU-minutes."]}}